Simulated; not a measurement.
{"formula": "Pt2HfGa", "space_group": "Fm-3m", "property": "orbital make-up of the electronic states", "method": {"name": "r²SCAN, with Löwdin's projections of the states", "program": "our DFT code", "known_error": "In our tests on 61 crystals, our DFT code and VASP agreed within 0.05 eV on a centre and 1 point on a share nine times in ten, but another choice of orbitals often changes a share by 10 to 60% of itself, and typically moves a centre by 0.1 eV, or by 0.3 for an early metal's d and 0.7 for a metal's p."}, "notes": ["Our DFT code projects the states on free atoms' orbitals, made orthogonal by Löwdin's method, and our own script averages over energy, so counts and shares are approximate.", "A shell's centre is the mean energy of the middle 80% of its filled states, over all its element's atoms, and its marks are the means around their 10% and 90% points. Its count includes its share of the bonds, so a formally empty shell has one too.", "Energies are from the Fermi level, and states are counted down to −12 eV, or −17 for Hf 5d, Ga 4s and Ga 4p. A shell may have gaps between its marks, so its centre is a mean and needn't be a level. Weight in a distant band can pull a mark far out, and the centre too.", "Densities of states are of both spins, and are converged to about 5%, except beside narrow peaks and in dips. Those at the Fermi level are averaged over about 0.1 eV, so beside a steep edge they take in its tail.", "The rest of the states lies in shells that aren't named, such as most elements' outer s, or in no orbital, as between the atoms. Most metals' empty p shells aren't projected on, so their neighbours' counts and shares take in part of that weight.", "These states are calculated without spin–orbit coupling, which would split Hf 5d and Pt 5d."], "structure": {"cell": {"a": 6.425}, "sites": [["Pt", "8c", 0.25, 0.25, 0.25], ["Hf", "4a", 0, 0, 0], ["Ga", "4b", 0.5, 0.5, 0.5]], "relaxed_in": "r²SCAN", "starting_structure": "a guess, made by putting other elements into a known structure and scaling its cell"}, "values": {"filled_shells": {"Pt 5d": {"electrons_per_atom": 8.9, "centre_eV": -3.98, "lower_mark_eV": -5.7, "upper_mark_eV": -1.9}, "Hf 5d": {"electrons_per_atom": 2.9, "centre_eV": -3.86, "lower_mark_eV": -7.0, "upper_mark_eV": -0.6}, "Ga 4s": {"electrons_per_atom": 1.2, "centre_eV": -7.53, "lower_mark_eV": -9.7, "upper_mark_eV": -1.8}, "Ga 4p": {"electrons_per_atom": 2.4, "centre_eV": -4.34, "lower_mark_eV": -7.1, "upper_mark_eV": -0.8}}, "states_at_the_fermi_level_per_eV_per_atom": 0.47, "mean_states_per_eV_per_atom_in_ranges_from_the_fermi_level": {"−1.5 to 0 eV": 0.51, "−0.3 to 0 eV": 0.46, "0 to 0.3 eV": 0.49, "0 to 1.5 eV": 0.38}, "shares_at_the_fermi_level_percent": {"Pt 5d": 35, "Hf 5d": 31, "Ga 4p": 18, "Ga 4s": 3, "the rest": 12}, "states_at_the_fermi_level_per_eV_per_atom_of_its_element": {"Pt 5d": 0.33, "Hf 5d": 0.59, "Ga 4s": 0.062, "Ga 4p": 0.34}}, "ground_state": {"method": "r²SCAN", "program": "our DFT code", "energy_above_hull_meV_per_atom": 174, "magnetic_order": "none"}, "notes_on_the_results": {"notes": ["Within 1.5 eV of the Fermi level the density of states, per eV and atom and averaged over about 0.1 eV, is highest (1.07) at −1.10 eV. It stays above half of that from −1.23 to −0.73 eV. Within 1.5 eV of the Fermi level it is lowest (0.057) at the lower end of that range.", "The remaining notes are on the crystal's structure and ground state.", "The crystal lies 174 meV per atom above another structure of this formula, one from Alexandria in space group P6_3/mmc."]}, "run_times": {"this_property": ["Our DFT code, r²SCAN single point with density of states (4 atoms, 10×10×10 k-mesh, 18×18×18 k-mesh for the density of states): 13 s on 4 vCPUs (AMD EPYC)."]}}